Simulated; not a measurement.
{"formula": "LaIrPdSn2", "space_group": "P2_1/m", "property": "optical response and colour of a metal", "method": {"name": "r²SCAN", "program": "dft", "known_error": "In our tests on 21 metals, its reflectance near 633 nm missed the measured one by 4 percentage points in the median, but by 19 to 28 in copper, TiN and AuAl₂, and in an earlier test by 38 in VN."}, "notes": ["The spectrum is that of independent particles, without local fields or spin–orbit coupling. The free electrons' damping isn't calculated, but taken as 0.1 eV. The transitions between bands are smeared by 0.1 eV, and their lifetimes, which would smooth peaks and dips, are left out.", "A reflectance is a flat surface's at normal incidence, and the colour is that of its mirror reflection in daylight. They and ε are means over polarisations. The film is free-standing and has that mean ε, and the sunlight is AM1.5G. The sphere is far smaller than the wavelength, and a value for a range is a mean over photon energy.", "r²SCAN misplaces the f levels of La, so the transitions from or to them are unreliable.", "The lowest plasmon is taken as the first energy at which ε₁ rises through zero with an ε₂ under 2, or under 5 if that zero is sharp. The strongest peak of energy loss can lie far higher. Over 8 eV ε₁ often grazes zero, so the plasmon can be many eV wide, and another zero could have counted. Its energy hasn't been tested against measurement."], "values": {"unscreened_plasma_energy_of_free_electrons_eV": 4.16, "least_unscreened_plasma_energy_over_polarisations_eV": 2.74, "polarisation_of_plasmon_and_onset": "in the direction in which the crystal conducts best", "lowest_plasmon_eV": 13.61, "interband_onset_eV": null, "reflectance_percent": {"450 nm": 40, "550 nm": 43, "633 nm": 50, "650 nm": 52}, "permittivity_at_633_nm": {"ε1": -3.0, "ε2": 10}, "interband_ε2": {"0.5 eV": 52, "0.75 eV": 57, "1 eV": 43, "1.25 eV": 24, "1.5 eV": 15, "2 eV": 10, "3 eV": 8.6, "5 eV": 7.8}, "plasmonic_quality_−ε1/ε2_at_633_nm": 0.29, "colour_CIELAB": {"L*": 72, "a*": 3, "b*": 5, "C*": 6}, "sunlight_absorbed_by_an_opaque_piece_percent": 42, "daylight_through_a_10_nm_film_percent": 40, "width_of_hyperbolic_range_eV": 0.0, "absorption_of_a_small_sphere_in_water_um2_per_um3": {"400 to 700 nm": 23, "700 to 1350 nm": 6.7}, "mean_interband_ε2_from_800_to_2500_nm": 39}, "structure": {"cell": {"a": 4.671, "b": 4.641, "c": 10.362, "beta": 92.09}, "sites": [["La", "2e", 0.2386, 0.25, 0.2525], ["Ir", "2e", 0.2645, 0.25, 0.6277], ["Pd", "2e", 0.7957, 0.25, 0.0017], ["Sn", "2e", 0.2832, 0.25, 0.8767], ["Sn", "2e", 0.7539, 0.25, 0.5007]], "relaxed_in": "r²SCAN", "starting_structure": "a calculated one from the Open Quantum Materials Database"}, "ground_state": {"method": "r²SCAN", "program": "dft", "energy_above_hull_meV_per_atom": 0, "magnetic_order": "none"}, "notes_on_the_results": {"notes": ["The free electrons' plasma energy is 4.16 eV (4.8 along b, 4.6 at 3° from a and 2.7 nearly perpendicular to the ab plane). The plasmon is given for light polarised in the direction in which the crystal conducts best. That polarisation's ε₁ first rises through zero at 2.07 eV, but with an ε₂ of 9.7 that is too damped to count as a plasmon. The lowest zero that is sharp, or has little loss, is the plasmon at 13.61 eV.", "For light polarised in the direction in which the crystal conducts best, the ε₂ of the transitions between bands is already over 1 at 0.3 eV, the lowest energy that is looked at, so no onset is given. A clear window, in which it stays under 1 just above the plasmon, is looked for only where the plasmon lies under 5 eV.", "At 633 nm, by axis, ε is −6.0 + 11i at 13° from c, −1.6 + 9.6i along b and −1.4 + 11i at 11° from a. Depending on the polarisation, the reflectance runs from 45 to 58%, a contrast of 12 points by the unrounded values.", "The absorption of a small sphere of it in water has no strong, clear peak between 0.5 and 5 eV, but rises to 56 μm² per μm³ by 5 eV. The sphere's plasmon needs ε₁ near −3.5 and a small ε₂.", "From 4.59 eV to 5.84 eV, ε₁ is negative for one polarisation and positive for another, and that is the widest of several such stretches. But to count as hyperbolic it has to be larger in size than ε₂ in both, and no such range is 0.05 eV wide. Within that stretch it comes nearest at 4.88 eV, where ε is −1.1 + 8.2i at 4° from c and 1.1 + 8.4i along b."]}, "run_times": {"this_property": ["r²SCAN single point with independent-particle optics (10 atoms, 288 k-points, 144-point k-mesh for the optics, 186 bands, k·p interpolation between the k-points): 82 s on 16 vCPUs (AMD EPYC)."]}}